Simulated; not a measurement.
{"formula": "Mn2FeReO6", "space_group": "P2_1/c", "property": "effective masses", "method": {"name": "r²SCAN+U without spin–orbit coupling or phonons, as the bare bands' conductivity masses, averaged over each edge's carriers at 300 K", "program": "The DFT code and BoltzTraP2 26.3.1", "known_error": "We have no test on magnets, whose masses depend strongly on the functional and the U."}, "notes": ["A carrier's mass is the harmonic mean over directions.", "The distance to the next band is the least at one k-point, among the states within 0.1 eV of the edge.", "Spin–orbit coupling on its heavy atoms can change the masses markedly.", "The moments are held in their order, which a real crystal may have lost at 300 K. Another order, even of nearly the same energy, can halve or double a heavy mass.", "These masses can depend strongly on the U, and with the same U two codes differed by a quarter in one of our tests. Real carriers in such a crystal may hop as small polarons, which are left out.", "Coordinates of k are in the reciprocal axes of the conventional cell.", "The remaining notes are on the crystal's structure and ground state.", "The magnetic orders were compared without spin–orbit coupling, which is strong on Re, and can change which is lowest.", "r²SCAN+U can choose the wrong magnetic order, or give one to a crystal that really has none."], "caution": "Some of these results are doubtful; see the notes after them.", "values": {"electron_mass_mₑ": 2.5, "electron_masses_by_direction_mₑ": {"at 5° from a": 1.8, "along b": 3.1, "at 5° from the normal to the ab plane": 3.4}, "electron_density_of_states_mass_mₑ": 4.2, "effective_density_of_conduction_states_at_300_K_per_cm3": 2.2e+20, "conduction_bottom_at": "zone-boundary point k = (0, 0.5, 0.5)", "distance_to_the_next_conduction_band_of_its_spin_eV": 0.12, "hole_mass_mₑ": 2.4, "hole_masses_by_direction_mₑ": {"along b": 1.8, "at 3° from the normal to the bc plane": 2.7, "at 3° from c": 3.0}, "hole_density_of_states_mass_mₑ": 2.5, "effective_density_of_valence_states_at_300_K_per_cm3": 9.7e+19, "valence_top_at": "zone-boundary point k = (0, 0.5, 0)", "distance_to_the_next_valence_band_of_its_spin_eV": 0.41}, "structure": {"cell": {"a": 5.214, "b": 5.349, "c": 9.351, "beta": 124.26}, "sites": [["Mn", "4e", 0.2373, 0.0487, 0.7462], ["Fe", "2a", 0, 0, 0], ["Re", "2d", 0.5, 0, 0.5], ["O", "4e", 0.1315, 0.1819, 0.4417], ["O", "4e", 0.2546, 0.7023, 0.4246], ["O", "4e", 0.3936, 0.0712, 0.2705]], "relaxed_in": "r²SCAN+U (U = 1.7 eV on Mn and 2.5 eV on Fe)", "starting_structure": "a calculated one from the Materials Project"}, "ground_state": {"method": "r²SCAN+U", "program": "dft", "energy_above_hull_meV_per_atom": 58, "magnetic_order": "antiferromagnetic"}, "notes_on_the_results": {"notes": ["HSE06 puts the conduction bottom at Γ, so the electrons' masses may differ from these.", "HSE06 puts the valence top at zone-boundary point k = (0, 0.5, 0.5), so the holes' masses may differ from these.", "The gap of these bands, 0.12 eV, is well under HSE06's, 0.91, but HSE06 can overstate the gaps of such compounds, so either may be the nearer.", "The real crystal may be a metal, without these band edges.", "The remaining notes are on the crystal's structure and ground state.", "The crystal has moments on Re, which has no U, and in our tests on such compounds so narrow a gap in r²SCAN+U was typically a seventh of HSE06's."]}, "run_times": {"this_property": ["r²SCAN+U single point with band energies, 5 runs (20 atoms, 200 k-points, spin-polarised): from 47 s (bands at 122 k-points) to 73 s (bands at 320 k-points) on 16 vCPUs (AMD EPYC), summing to 4.9 min.", "BoltzTraP2, band interpolation and Boltzmann transport (20 atoms, 8 bands, 653 irreducible k-points): 13 s on 4 vCPUs (AMD EPYC).", "Together these used 80 vCPU-minutes."]}}